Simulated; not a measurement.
{"formula": "La4N3F", "space_group": "Cmmm", "property": "electric field gradients and quadrupole couplings", "method": {"name": "r²SCAN", "program": "dft", "known_error": "In our tests on 74 crystals, 83 quadrupole couplings of various elements lay typically 10% from the measured ones, and within 25% four times in five, though small ones can be far off."}, "notes": ["The gradients are for atoms at rest. Vzz is the tensor's principal value of largest size. A coupling is the size of eQVzz/h, for the isotope's tabulated quadrupole moment Q (Stone, IAEA, INDC(NDS)-0833, 2021). A site's number counts its element's sites in the structure's order."], "caution": "Some of these results are doubtful; see the notes after them.", "structure": {"cell": {"a": 7.51, "b": 10.492, "c": 3.714}, "sites": [["La", "4g", 0.2652, 0, 0], ["La", "4j", 0, 0.2552, 0.5], ["N", "2c", 0.5, 0, 0.5], ["N", "4e", 0.25, 0.25, 0], ["F", "2d", 0, 0, 0.5]], "relaxed_in": "r²SCAN", "starting_structure": "a calculated one from the Alexandria database"}, "values": {"sites": {"La1": {"Vzz_1e21_V_per_m2": -19.1, "asymmetry": 0.12, "isotope": "139La", "quadrupole_coupling_size_MHz": 94.9, "highest_NQR_line_MHz": 20.3}, "La2": {"Vzz_1e21_V_per_m2": 17.0, "asymmetry": 0.09, "isotope": "139La", "quadrupole_coupling_size_MHz": 84.9, "highest_NQR_line_MHz": 18.2}, "N1": {"Vzz_1e21_V_per_m2": -0.44, "asymmetry": 0.66, "Vzz_axis": "along b (towards a neighbouring La)", "isotope": "14N", "quadrupole_coupling_size_MHz": 0.22, "highest_NQR_line_MHz": 0.201}, "N2": {"Vzz_1e21_V_per_m2": 0.59, "asymmetry": 0.56, "Vzz_axis": "at 41° to its shortest bond (to La)", "isotope": "14N", "quadrupole_coupling_size_MHz": 0.292, "highest_NQR_line_MHz": 0.259}, "F": {"Vzz_1e21_V_per_m2": -0.42, "asymmetry": 0.34}}}, "ground_state": {"method": "r²SCAN", "program": "dft", "energy_above_hull_meV_per_atom": 23, "magnetic_order": "none"}, "notes_on_the_results": {"notes": ["By Löwdin's projections, N1's p orbital along the axis of Vzz holds 1.37 electrons, and the two across it 1.36 each on average; N2's p orbital along the axis of Vzz holds 1.37 electrons, and the two across it 1.38 each on average. These counts move charge from anions to cations, so they compare only between sites with like neighbours, and to about 0.03 electron. In our tests an imbalance of under 0.2 electron followed the gradient poorly.", "At La1, La2 and F, a coarser mesh of k-points may change the gradient by up to a quarter, or by 0.04 × 10²¹ V/m² where it is small."]}, "run_times": {"this_property": ["r²SCAN single point with electric field gradients, 2 runs (8 atoms): 15 s (1,296 k-points) and 19 s (2,662 k-points) on 16 vCPUs (AMD EPYC).", "r²SCAN single point (8 atoms, 600 k-points): 26 s on 4 vCPUs (AMD EPYC).", "Together these used 11 vCPU-minutes."]}}